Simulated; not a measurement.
{"formula": "Sc3PdGa3Si2", "space_group": "P-62m", "property": "Bader charges", "method": {"name": "r²SCAN, with Bader's analysis of the density", "program": "our DFT code", "known_error": "In our tests on over 100 crystals, our DFT code's and VASP's mean charges of an element differed by 0.01 e in the median, and by about 0.3 e at most, in perchlorates, where our DFT code's match a calculation with all the electrons."}, "notes": ["A Bader charge is not an oxidation state: in a salt it's usually smaller, and in an alloy it also counts how the atoms share the space.", "Our own script averages the atoms' charges, and gives any maximum of the density on a bond between two like atoms of a non-metal or metalloid to those atoms.", "Electrons between the atoms, as in an electride, count as an atom's unless the density has a maximum there."], "structure": {"cell": {"a": 6.582, "c": 4.044}, "sites": [["Sc", "3f", 0.4212, 0, 0], ["Pd", "1a", 0, 0, 0], ["Ga", "3g", 0.7516, 0, 0.5], ["Si", "2d", "1/3", "2/3", 0.5]], "relaxed_in": "r²SCAN", "starting_structure": "a calculated one from the Alexandria database"}, "values": {"mean_charges_e": {"Sc": 1.5, "Pd": -1.26, "Ga": -0.13, "Si": -1.42}, "mean_basin_volumes_Å3": {"Sc": 11.4, "Pd": 21.0, "Ga": 16.8, "Si": 23.1}}, "ground_state": {"method": "r²SCAN", "program": "our DFT code", "energy_above_hull_meV_per_atom": 22, "magnetic_order": "none"}, "run_times": {"this_property": ["Our DFT code, r²SCAN single point with Bader charges (9 atoms, 768 k-points): 31 s on 4 vCPUs (AMD EPYC)."]}}